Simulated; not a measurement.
{"formula": "ZrP2S6", "space_group": "P4_2/m", "property": "large polarons", "method": {"name": "r²SCAN, by Fröhlich's model and Feynman's solution of it, from the band masses, the Born charges and the vibrations at Γ", "program": "dft", "known_error": "In our tests on six simple semiconductors and halides, the electrons' coupling lay within 20% of the value that follows from measurements in five (listed by Devreese, arXiv:cond-mat/0004497) and was half of it in CuCl (whose measured phonon we took from memory), and holes, edges of d or f bands and compounds of Pb, Bi or Po weren't tested."}, "notes": ["Masses are in electron masses, at the polar phonons' energy from each band edge, and α is the Fröhlich coupling. The model leaves out short-range forces, which can trap a carrier whatever its α.", "The remaining notes are on the crystal's structure and ground state.", "The gap in r²SCAN is typically 20 to 30% too narrow, by our tests."], "values": {"electron_frohlich_coupling": 1.13, "electron_polaron_binding_meV": 42, "electron_polaron_mass_m_e": 1.1, "hole_frohlich_coupling": 1.39, "hole_polaron_binding_meV": 52, "hole_polaron_mass_m_e": 1.5, "mean_longitudinal_polar_phonon_meV": 37}, "structure": {"cell": {"a": 6.799, "c": 9.548}, "sites": [["Zr", "2e", 0, 0, 0.25], ["P", "4j", 0.0554, 0.3431, 0], ["S", "4j", 0.1807, 0.8405, 0], ["S", "8k", 0.2071, 0.3067, 0.1791]], "relaxed_in": "r²SCAN", "starting_structure": "a calculated one from the Materials Project"}, "ground_state": {"method": "r²SCAN", "program": "dft", "energy_above_hull_meV_per_atom": 0, "magnetic_order": "none"}, "notes_on_the_results": {"notes": ["ε∞ is 5.66 and ε₀ is 8.82, and 1/ε∞ − 1/ε₀, as a mean over directions, is 0.0624. The longitudinal polar modes that screen most lie between 22 and 75 meV. One mean stands for them only roughly.", "Electrons, at M: the conductivity mass is 0.87, and α uses ⟨√m⟩² = 0.84. Summed over the polar modes, α is 1.13, and with a mean phonon of 37 meV the length √(ħ/2mω) is 11.1 Å. The polaron is bound by 41.9 meV, and its mass is 1.1.", "Holes, at Γ: the conductivity mass is 0.94, and α uses ⟨√m⟩² = 1.3, over 2 bands. Summed over the polar modes, α is 1.39, and with a mean phonon of 37 meV the length √(ħ/2mω) is 8.9 Å. The polaron is bound by 52.4 meV, and its mass is 1.5. With the band's anisotropy, the coupling adds to the polaron's mass, to first order, as α = 2.48 would in a round band. By direction and band, the masses run from about 0.46 to 29 or more, so one mass stands for them only roughly.", "Each band within 0.12 eV of an edge is calculated out to 0.4 Å⁻¹ from it, and interpolated smoothly between the calculated directions. The conductivity mass is from the carriers' mean squared speed in those bands, by Boltzmann's weights. Their kT is set to two fifths of the phonons' energy, so that a parabolic band's current would be carried at that energy.", "For the coupling and the range of masses, a band is taken as a parabola in each direction, which understates α and the polaron's mass where it flattens further out. Where it doesn't reach the phonons' energy, the parabola is fitted where it comes nearest to that, and is rough. In the coupling, a split-off band counts by its Boltzmann factor at 300 K, or is left out if it's over 0.04 eV away and flat in some direction. A polaron's mass is the conductivity mass times the factor that Feynman's whole solution gives for the ellipsoid that best fits its band."]}, "run_times": {"this_property": ["r²SCAN DFPT Γ-point phonons, permittivity and Born charges with their ground state (18 atoms, 36 k-points, 144-point k-mesh for the field's response in a reduced basis): 6.3 min on 16 vCPUs (AMD EPYC).", "r²SCAN single point with band energies, 2 runs (18 atoms, 36 k-points, bands at 49 k-points): 6 to 7 s each on 16 vCPUs (AMD EPYC).", "r²SCAN single point with band energies, 6 runs (18 atoms, 36 k-points): from 7 s (bands at 10 k-points) to 90 s (bands at 169 k-points) on 4 vCPUs, summing to 3.0 min.", "Together these used 1.9 vCPU-hours."]}}